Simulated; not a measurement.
{"material": "amorphous Cu₄₄Zr₄₄Al₈Co₂Hf₂", "nominal_atomic_percent": {"Al": 8.0, "Co": 2.0, "Cu": 44.0, "Hf": 2.0, "Zr": 44.0}, "how_its_cells_were_made": "The learned potential PET-OMat-S 1.0 cooled 6 melts of about 100 atoms (starting temperature 2100 to 2200 K) at 23 to 24 K/ps, with its pressure corrected to DFT's, to 45% of their starting temperature, and then to 300 K in a few ps. VASP, in r²SCAN at one k-point, with collinear spin from a ferromagnetic start, then relaxed each glass's atoms and volume at 0 K. So fast a quench leaves more disorder than a real glass has, and the composition may really crystallise or unmix.", "cell": "Number 5 of 6. One cell's values scatter about the glass's.", "atoms_in_the_cell": {"Al": 8, "Co": 2, "Cu": 44, "Hf": 2, "Zr": 44}, "structure": {"method": "A learned potential's quench, relaxed in r²SCAN by VASP.", "cubic_cell_side_angstrom": 11.972, "positions_angstrom": {"Al": [[8.16, 3.43, 7.15], [9.64, 0.46, 11.55], [3.46, 5.37, 5.07], [1.83, 4.09, 7.11], [9.39, 0.07, 5.3], [0.42, 2.78, 5.33], [11.56, 6.7, 11.52], [6.65, 8.24, 8.99]], "Co": [[6.08, 6.72, 1.06], [2.06, 3.84, 3.41]], "Cu": [[0.81, 6.91, 6.73], [3.02, 7.68, 5.44], [2.38, 6.82, 3.16], [0.1, 11.15, 0.41], [6.86, 9.06, 4.58], [9.06, 6.63, 0.09], [7.52, 1.51, 10.41], [5.66, 3.42, 0.14], [10.5, 8.64, 3.06], [5.45, 0.46, 9.65], [8.07, 2.07, 4.88], [0.24, 6.75, 9.12], [7.29, 8.22, 11.36], [4.35, 0.25, 2.85], [3.69, 2.2, 1.48], [3.36, 4.35, 11.72], [5.73, 5.61, 8.35], [11.64, 3.53, 2.75], [10.19, 2.11, 6.47], [8.77, 10.18, 3.78], [10.76, 1.55, 3.93], [5.4, 10.1, 10.66], [2.17, 6.54, 10.85], [4.67, 9.67, 5.11], [10.17, 5.38, 9.88], [4.26, 4.07, 7.01], [3.68, 11.92, 5.48], [0.31, 2.1, 7.92], [3.53, 6.85, 0.99], [1.35, 2.66, 0.62], [7.59, 10.42, 0.5], [4.18, 8.66, 9.03], [9.27, 2.98, 2.53], [7.59, 6.67, 4.55], [11.15, 1.34, 1.4], [10.93, 10.65, 10.22], [3.38, 8.67, 11.22], [1.02, 11.47, 8.54], [10.53, 9.99, 5.44], [3.52, 4.3, 9.3], [5.66, 1.99, 6.38], [3.27, 11.11, 9.66], [6.45, 10.7, 2.64], [7.97, 2.51, 0.53]], "Hf": [[8.2, 9.64, 6.91], [6.39, 11.79, 4.9]], "Zr": [[9.56, 4.35, 4.76], [6.24, 4.48, 5.24], [10.53, 6.2, 2.27], [2.93, 6.6, 8.06], [2.73, 10.26, 3.48], [3.52, 2.53, 4.81], [9.77, 2.58, 9.44], [8.58, 0.39, 2.34], [7.67, 0.7, 7.57], [1.34, 5.2, 1.24], [0.88, 4.18, 9.99], [7.55, 5.0, 2.14], [11.06, 4.81, 7.38], [9.94, 7.28, 5.41], [2.66, 9.81, 7.05], [4.96, 9.23, 1.16], [6.26, 2.31, 2.95], [5.78, 0.51, 0.41], [10.54, 3.79, 0.19], [2.75, 11.31, 0.49], [5.61, 7.51, 6.44], [0.5, 5.52, 4.58], [3.08, 1.37, 7.81], [11.53, 10.98, 2.99], [4.99, 6.32, 10.77], [7.86, 8.15, 2.17], [5.39, 10.69, 7.66], [1.24, 8.54, 1.39], [4.38, 4.61, 2.34], [8.22, 6.14, 7.69], [5.0, 7.33, 3.42], [10.37, 11.85, 8.05], [5.84, 3.03, 9.04], [0.69, 11.86, 5.76], [10.13, 9.33, 0.42], [7.93, 10.76, 9.86], [1.51, 1.29, 2.92], [0.72, 8.67, 4.65], [11.61, 9.1, 7.6], [1.1, 9.14, 10.21], [7.75, 4.75, 10.76], [9.61, 8.06, 9.61], [3.35, 1.83, 10.78], [0.38, 1.16, 10.6]]}}, "density": {"method": "The volume that VASP's r²SCAN gave after the learned potential's quench.", "known_error": "Against 31 measured amorphous metals it was 3% high on average, and its root-mean-square error in a change was 9%.", "g_per_cm3": 7.26}}